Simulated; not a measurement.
{"material": "amorphous SiO₂/largely crystalline HfO₂ with an oxide layer of 50% Eu and 50% Zr", "family": "dipole layers between amorphous silica and largely crystalline hafnia", "design": {"dopant": "Zr", "codopant": "Eu", "share": 50}, "added_cations_1e14_per_cm2": {"Eu": 3.63, "Zr": 3.63}, "method": "Learned potentials made this structure. NEP89 quenched the two films, and PET-MAD relaxed them, and then, with every mass set to 25 u, melted the middle of the stack at 5000 K, held it at 3200 K for 4.5 ps, cooled it to 1400 K in 9 ps and then to 100 K, and relaxed it. r²SCAN in VASP at 420 eV (PAW, Γ point, dipole correction) then relaxed it for up to 12 steps, towards 0.12 eV/Å. Atoms tagged 0 stayed where the potentials put them, and those tagged 2 moved as one body. A threshold shift is the vacuum step of a blank, which is the same stack with a layer of HfO₂, less this stack's. The learned potential is poor for open 4f shells, so it melted Y in place of Eu, and only the DFT relaxation tells the two apart. There Eu is trivalent, with its 4f electrons held in the core, so their levels are left out of the gap. Our DFT code has no PAW file of Eu, Gd or Yb with 4f in the core, so VASP calculated these cells. The undoped ones are our DFT code's.", "check_against_measurements": "This method missed its check: for six elements, differences between mean shifts were 0.32 V off, where 0.25 was allowed and predicting no change gives 0.44. That supports a large change's direction, and not its size. The other quantities are unchecked. No measured shift was compared for Eu. No measured shift was compared for Zr.", "limits": "There is no silicon channel, gate metal or fixed charge, and the layer was put at the interface by hand. The potentials have no explicit long-range electrostatics. PET-MAD's energies favour large dipoles more than r²SCAN's do, so it probably exaggerates differences between layers. The slab's free faces can set its gap. The melt's height is fixed by an assumed volume for each oxide, which the added thickness mostly repeats.", "note": "This is one small glass. Its step scatters from glass to glass by 0.6 to 1.2 V, depending on the layer, so only the mean of many is a prediction. A state's shares are of its weight inside VASP's PAW spheres, and another division would give other shares.", "zero_of_the_shifts": "The blank only adds HfO₂ to HfO₂, which should shift nothing, yet its vacuum step lies 0.26 ± 0.05 V from that of the stack with no layer, for an unknown cause. So the zero of these shifts is unsure by about that much, and those from the blank were mostly more negative than the measured ones.", "threshold_shift_of_all_cells_V": {"mean": -0.274, "standard_error": 0.07, "cells": 127, "mean_from_the_stack_with_no_layer": -0.013}, "r2SCAN": {"vacuum_step_hafnia_less_silica_eV": 0.279, "slab_gap_eV": 3.419, "highest_filled_state_shares": {"O": 0.96, "Si": 0.0, "Hf": 0.04, "Eu": 0.0, "Zr": 0.0}, "lowest_empty_state_shares": {"O": 0.11, "Si": 0.0, "Hf": 0.16, "Eu": 0.03, "Zr": 0.69}, "threshold_shift_V": -1.905, "largest_force_left_eV_per_angstrom": 0.092, "dopants": {"Eu": {"effective_coordination_number": 5.62, "oxygen_bond_angstrom": 2.322, "share_of_its_oxygens_on_Si": 0.7, "share_of_its_oxygens_on_Hf": 0.25}, "Zr": {"effective_coordination_number": 5.31, "oxygen_bond_angstrom": 2.1, "share_of_its_oxygens_on_Si": 0.28, "share_of_its_oxygens_on_Hf": 0.61}}, "Si_O_Si_bridges": 40, "oxygens_on_one_Si": 17, "O_O_bonds": 0}, "structure_from_the_learned_potentials": {"cell_angstrom": [10.5, 10.5, 29.0], "elements": "O Si O O O O O O O O O O O Si Si Si O O Si Si O O O O Si Si O Si Si O Si O Si O O O O Si O Si Si O O O Si O O O O O Si O O O O O O O Si O Si O Si O O Si Si Si Si O O O O Hf O O O Hf O O O Hf O O Hf O O Hf Hf O O Hf O O O O Hf O O O O Hf Hf O Hf O Hf Hf O Hf O O O Hf O O Hf O O Hf O O O Hf Hf O Hf O O O O Hf Hf O O Hf O O O O O Hf O O Eu O O Eu O O O Eu O Eu O O Zr O O O O Zr O Zr Zr O", "tags": "1001100011101111001100100000111001101100011111010110100111100001110011001211212221112211222111111221212222212112122211212211211122122112211122211111111111111111111111", "positions_angstrom": [[6.113, 1.43, 12.113], [8.002, 7.991, 5.89], [7.133, 3.147, 7.261], [7.873, 6.541, 9.37], [4.995, 5.923, 9.859], [8.863, 3.274, 5.353], [6.727, 7.056, 5.503], [1.797, 2.548, 8.34], [2.427, 5.948, 10.843], [4.8, 4.861, 14.241], [3.951, 7.109, 15.399], [3.029, 1.208, 6.426], [9.866, 10.081, 12.241], [6.446, 0.747, 10.705], [0.211, 3.052, 11.874], [3.465, 5.673, 14.784], [7.755, 9.486, 5.228], [6.931, 1.698, 5.004], [5.497, 5.525, 12.765], [4.704, 9.024, 9.294], [6.109, 5.636, 7.636], [7.339, 0.576, 7.364], [0.04, 3.089, 10.266], [2.779, 5.827, 8.241], [5.842, 5.8, 6.049], [6.678, 1.872, 8.131], [9.803, 2.257, 7.808], [6.895, 0.259, 5.805], [7.616, 8.522, 14.758], [4.526, 2.313, 16.026], [1.58, 5.944, 12.21], [10.271, 7.116, 8.021], [10.006, 3.238, 6.49], [10.445, 0.597, 9.726], [6.238, 7.826, 15.375], [5.298, 10.439, 5.808], [3.502, 8.052, 9.798], [5.368, 7.087, 16.655], [10.113, 4.796, 6.936], [2.876, 5.554, 6.642], [8.895, 7.682, 8.679], [6.842, 1.962, 9.702], [9.377, 2.89, 12.776], [5.284, 10.176, 10.319], [9.493, 10.104, 10.66], [1.333, 1.953, 12.226], [8.03, 8.326, 7.474], [7.073, 5.301, 12.869], [1.516, 6.285, 6.056], [8.723, 9.156, 15.76], [2.011, 1.166, 13.47], [4.183, 9.732, 7.973], [4.915, 4.204, 11.955], [0.881, 2.665, 5.841], [4.234, 6.1, 5.918], [9.361, 8.709, 9.847], [6.828, 9.675, 13.884], [8.599, 7.568, 13.896], [3.421, 6.407, 9.655], [3.01, 3.944, 6.448], [10.464, 6.344, 6.597], [6.355, 4.455, 5.233], [4.367, 0.51, 7.011], [0.658, 4.584, 12.233], [7.916, 0.086, 10.901], [6.265, 6.501, 8.984], [2.219, 2.569, 6.76], [7.271, 3.165, 5.648], [0.333, 2.064, 9.046], [5.937, 8.085, 8.898], [9.401, 7.14, 5.591], [5.075, 1.674, 7.914], [8.95, 9.843, 19.089], [9.284, 9.958, 23.568], [4.12, 2.163, 20.343], [1.182, 7.514, 15.547], [5.784, 8.495, 22.175], [7.45, 5.208, 17.89], [2.284, 0.718, 21.988], [2.284, 3.243, 22.177], [7.534, 0.752, 23.944], [7.237, 0.318, 19.535], [1.452, 1.938, 14.871], [10.093, 4.957, 15.03], [7.533, 7.376, 22.465], [4.032, 6.003, 23.936], [0.229, 8.652, 17.874], [5.716, 7.666, 19.497], [2.284, 9.96, 23.57], [4.035, 8.81, 23.996], [9.282, 0.712, 21.985], [2.258, 8.516, 17.073], [5.877, 3.24, 18.045], [8.552, 4.102, 19.11], [7.384, 0.737, 17.57], [7.113, 2.182, 20.286], [10.31, 3.304, 19.048], [4.034, 0.752, 23.94], [2.284, 8.493, 22.177], [8.993, 1.274, 15.303], [5.784, 5.969, 21.983], [2.486, 1.191, 19.728], [4.034, 2.128, 22.469], [9.284, 3.238, 22.18], [5.784, 4.712, 23.565], [7.531, 3.562, 23.995], [4.032, 7.379, 22.466], [9.675, 10.328, 17.115], [7.533, 8.81, 23.992], [3.96, 3.912, 17.321], [0.975, 4.577, 19.894], [0.535, 3.559, 23.995], [10.204, 1.762, 17.536], [5.785, 9.961, 23.568], [9.285, 8.489, 22.177], [0.531, 6.0, 23.945], [9.508, 7.846, 19.357], [3.941, 7.232, 20.355], [9.287, 5.962, 21.984], [2.299, 5.996, 19.864], [2.278, 5.967, 21.986], [4.034, 3.562, 23.994], [0.639, 7.343, 20.324], [0.374, 6.017, 16.665], [0.533, 7.373, 22.47], [2.693, 2.342, 17.977], [5.632, 3.655, 20.038], [2.744, 4.802, 15.927], [0.534, 8.809, 23.996], [7.533, 6.003, 23.936], [6.691, 2.321, 14.396], [2.283, 4.711, 23.568], [7.533, 2.125, 22.47], [4.354, 7.838, 17.719], [3.79, 4.595, 19.206], [0.534, 2.124, 22.469], [5.784, 3.244, 22.174], [7.656, 7.663, 20.26], [2.542, 10.277, 18.289], [1.904, 6.62, 17.934], [5.786, 0.718, 21.988], [9.284, 4.71, 23.568], [0.532, 0.75, 23.94], [0.69, 1.844, 20.215], [9.13, 5.577, 13.163], [4.993, 7.055, 12.722], [3.627, 9.782, 15.832], [8.124, 1.008, 13.263], [0.443, 7.05, 12.494], [5.737, 9.653, 19.442], [2.541, 5.893, 13.494], [4.635, 8.821, 14.005], [5.424, 5.419, 16.759], [0.239, 8.777, 13.952], [6.724, 7.232, 17.702], [1.95, 10.061, 13.436], [5.061, 2.778, 13.351], [9.248, 6.4, 17.824], [0.44, 4.087, 17.258], [1.02, 10.166, 16.122], [3.606, 1.475, 13.468], [2.694, 0.951, 16.399], [8.074, 3.705, 16.443], [6.728, 2.215, 16.416], [10.054, 2.945, 15.748], [6.282, 5.449, 19.498]]}, "structure_after_r2SCAN": {"cell_angstrom": [10.5, 10.5, 29.0], "elements": "O Si O O O O O O O O O O O Si Si Si O O Si Si O O O O Si Si O Si Si O Si O Si O O O O Si O Si Si O O O Si O O O O O Si O O O O O O O Si O Si O Si O O Si Si Si Si O O O O Hf O O O Hf O O O Hf O O Hf O O Hf Hf O O Hf O O O O Hf O O O O Hf Hf O Hf O Hf Hf O Hf O O O Hf O O Hf O O Hf O O O Hf Hf O Hf O O O O Hf Hf O O Hf O O O O O Hf O O Eu O O Eu O O O Eu O Eu O O Zr O O O O Zr O Zr Zr O", "tags": "1001100011101111001100100000111001101100011111010110100111100001110011001211212221112211222111111221212222212112122211212211211122122112211122211111111111111111111111", "positions_angstrom": [[6.311, 1.244, 12.186], [8.002, 7.991, 5.89], [7.133, 3.147, 7.261], [7.901, 6.524, 9.35], [5.059, 5.884, 9.852], [8.863, 3.274, 5.353], [6.727, 7.056, 5.503], [1.797, 2.548, 8.34], [2.622, 5.864, 10.86], [5.239, 4.757, 14.218], [4.364, 6.927, 15.396], [3.029, 1.208, 6.426], [10.104, 10.014, 12.158], [6.583, 0.695, 10.716], [0.52, 2.926, 11.897], [3.88, 5.495, 14.789], [7.755, 9.486, 5.228], [6.931, 1.698, 5.004], [5.818, 5.359, 12.672], [4.751, 9.016, 9.28], [6.109, 5.636, 7.636], [7.339, 0.576, 7.364], [0.09, 2.937, 10.331], [2.779, 5.827, 8.241], [5.842, 5.8, 6.049], [6.678, 1.872, 8.131], [9.803, 2.257, 7.808], [6.895, 0.259, 5.805], [8.018, 8.394, 14.817], [5.03, 2.15, 15.874], [1.901, 5.794, 12.282], [10.271, 7.116, 8.021], [10.006, 3.238, 6.49], [10.566, 0.499, 9.606], [6.658, 7.616, 15.334], [5.298, 10.439, 5.808], [3.562, 8.028, 9.79], [5.87, 6.839, 16.623], [10.113, 4.796, 6.936], [2.876, 5.554, 6.642], [8.895, 7.682, 8.679], [6.863, 1.938, 9.703], [9.798, 2.755, 12.938], [5.418, 10.126, 10.295], [9.651, 10.049, 10.613], [1.712, 1.865, 12.13], [8.03, 8.326, 7.474], [7.408, 5.244, 12.657], [1.516, 6.285, 6.056], [9.158, 8.987, 15.811], [2.334, 1.045, 13.395], [4.183, 9.732, 7.973], [5.226, 3.984, 11.977], [0.881, 2.665, 5.841], [4.234, 6.1, 5.918], [9.416, 8.649, 9.846], [7.213, 9.568, 13.994], [8.961, 7.475, 13.89], [3.5, 6.383, 9.639], [3.01, 3.944, 6.448], [10.464, 6.344, 6.597], [6.355, 4.455, 5.233], [4.367, 0.51, 7.011], [0.962, 4.46, 12.189], [8.093, 0.091, 10.824], [6.303, 6.485, 8.982], [2.219, 2.569, 6.76], [7.271, 3.165, 5.648], [0.36, 2.014, 9.03], [5.953, 8.057, 8.842], [9.401, 7.14, 5.591], [5.075, 1.674, 7.914], [9.468, 9.58, 19.132], [9.99, 9.604, 23.467], [4.81, 1.845, 20.249], [1.655, 7.318, 15.576], [6.49, 8.141, 22.074], [8.1, 5.013, 17.856], [2.99, 0.364, 21.887], [2.991, 2.889, 22.075], [8.24, 0.398, 23.843], [7.753, 0.027, 19.558], [1.735, 1.765, 14.797], [10.552, 4.798, 15.067], [8.239, 7.022, 22.363], [4.738, 5.648, 23.835], [0.795, 8.498, 17.928], [6.34, 7.376, 19.432], [2.99, 9.606, 23.468], [4.741, 8.456, 23.895], [9.988, 0.358, 21.884], [2.795, 8.28, 17.067], [6.403, 2.913, 17.988], [9.156, 3.886, 19.059], [7.934, 0.49, 17.618], [7.802, 1.913, 20.208], [10.89, 3.026, 19.038], [4.74, 0.398, 23.838], [2.99, 8.139, 22.076], [9.232, 1.158, 15.374], [6.491, 5.615, 21.882], [3.14, 0.92, 19.653], [4.74, 1.773, 22.368], [9.99, 2.884, 22.079], [6.49, 4.358, 23.464], [8.237, 3.208, 23.893], [4.738, 7.024, 22.365], [10.12, 10.114, 17.206], [8.239, 8.456, 23.89], [4.538, 3.655, 17.271], [1.61, 4.296, 19.775], [1.241, 3.205, 23.893], [10.698, 1.525, 17.509], [6.491, 9.607, 23.467], [9.992, 8.135, 22.075], [1.237, 5.646, 23.843], [10.16, 7.617, 19.396], [4.602, 6.9, 20.282], [9.993, 5.608, 21.882], [2.948, 5.7, 19.792], [2.984, 5.612, 21.885], [4.741, 3.208, 23.893], [1.326, 7.043, 20.262], [0.968, 5.743, 16.671], [1.24, 7.019, 22.369], [3.257, 2.074, 17.902], [6.283, 3.366, 19.964], [3.226, 4.578, 15.941], [1.241, 8.455, 23.895], [8.239, 5.649, 23.835], [7.132, 2.332, 14.35], [2.99, 4.356, 23.466], [8.239, 1.771, 22.369], [4.903, 7.62, 17.691], [4.395, 4.288, 19.162], [1.24, 1.77, 22.367], [6.49, 2.89, 22.073], [8.287, 7.32, 20.177], [3.074, 10.044, 18.2], [2.496, 6.393, 17.896], [6.493, 0.364, 21.886], [9.99, 4.356, 23.467], [1.238, 0.396, 23.839], [1.363, 1.574, 20.15], [9.459, 5.431, 13.209], [5.26, 6.878, 12.629], [4.018, 9.571, 15.774], [8.436, 0.895, 13.226], [0.811, 6.918, 12.614], [6.277, 9.342, 19.407], [2.905, 5.609, 13.514], [5.026, 8.675, 13.942], [5.909, 5.18, 16.708], [0.599, 8.664, 14.075], [7.283, 6.982, 17.607], [2.24, 9.95, 13.324], [5.377, 2.647, 13.508], [9.872, 6.208, 17.833], [0.94, 3.813, 17.223], [1.41, 9.982, 16.078], [3.919, 1.316, 13.536], [3.063, 0.735, 16.321], [8.557, 3.544, 16.415], [7.307, 1.961, 16.363], [10.483, 2.765, 15.718], [6.852, 5.168, 19.379]]}, "run_times": ["melt and quench of 2 cells with the learned potential PET-MAD, 64 runs (166 atoms): 3,130 to 5,239 s each on 4 vCPUs (AMD EPYC, Intel Xeon).", "r²SCAN relaxation in VASP, 128 runs (166 atoms): 823 to 12,157 s each on 16 vCPUs (AMD EPYC, Intel Xeon).", "HSE06 single point in VASP, 4 runs (166 atoms): 1,653 to 2,322 s each on 16 vCPUs (AMD EPYC, Intel Xeon)."]}